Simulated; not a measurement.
{"formula": "Fe2MoAl", "space_group": "Fm-3m", "property": "optical response and colour of a metal", "method": {"name": "r²SCAN", "program": "dft", "known_error": "In our tests on 21 metals, its reflectance near 633 nm missed the measured one by 4 percentage points in the median, but by 19 to 28 in copper, TiN and AuAl₂, and in an earlier test by 38 in VN."}, "notes": ["The spectrum is that of independent particles, without local fields or spin–orbit coupling. The free electrons' damping isn't calculated, but taken as 0.1 eV. The transitions between bands are smeared by 0.1 eV, and their lifetimes, which would smooth peaks and dips, are left out.", "A reflectance is a flat surface's at normal incidence, and the colour is that of its mirror reflection in daylight. They and ε are means over polarisations. The film is free-standing and has that mean ε, and the sunlight is AM1.5G. The sphere is far smaller than the wavelength, and a value for a range is a mean over photon energy. The dip is the lowest clear local minimum from 390 to 750 nm, and its place is only rough.", "These are the figures of the magnetic order that is given, and can change much with that order. The plasma energy and colour can be far off if the moments are false. Its magnetic order, with its orbitals, has less symmetry than the structure, and so adds to any difference between polarisations. Domains, or warmth, would average that part out.", "The lowest plasmon is taken as the first energy at which ε₁ rises through zero with an ε₂ under 2, or under 5 if that zero is sharp. The strongest peak of energy loss can lie far higher. Over 8 eV ε₁ often grazes zero, so the plasmon can be many eV wide, and another zero could have counted. Its energy hasn't been tested against measurement.", "The remaining notes are on the crystal's structure and ground state.", "r²SCAN puts the magnetic metals Cr, Fe and Co too low in energy beside many of their compounds, so one that has been made can seem unstable, most of all where that element is among its competing phases.", "r²SCAN can give a metal moments that are too large, or that the real one lacks, and can choose the wrong order."], "caution": "The crystal's structure or ground state is in some doubt; see the notes after the results.", "structure": {"cell": {"a": 5.921}, "sites": [["Fe", "8c", 0.25, 0.25, 0.25], ["Mo", "4a", 0, 0, 0], ["Al", "4b", 0.5, 0.5, 0.5]], "relaxed_in": "r²SCAN", "starting_structure": "a calculated one from the Materials Project"}, "values": {"unscreened_plasma_energy_of_free_electrons_eV": 4.27, "polarisation_of_plasmon_and_onset": "in the direction in which the crystal conducts best", "lowest_plasmon_eV": 20.94, "interband_onset_eV": null, "reflectance_percent": {"450 nm": 58, "550 nm": 53, "633 nm": 56, "650 nm": 56}, "permittivity_at_633_nm": {"ε1": 3.1, "ε2": 26}, "dip_in_reflectance": {"wavelength_nm": 550, "reflectance_percent": 53}, "interband_ε2": {"0.5 eV": 48, "0.75 eV": 34, "1 eV": 33, "1.25 eV": 31, "1.5 eV": 28, "2 eV": 25, "3 eV": 23, "5 eV": 7.8}, "colour_CIELAB": {"L*": 79, "a*": 2, "b*": -3, "C*": 4}, "sunlight_absorbed_by_an_opaque_piece_percent": 41, "daylight_through_a_10_nm_film_percent": 18, "width_of_hyperbolic_range_eV": null, "absorption_of_a_small_sphere_in_water_um2_per_um3": {"400 to 700 nm": 9.9, "700 to 1350 nm": 4.3}, "mean_interband_ε2_from_800_to_2500_nm": 33}, "ground_state": {"method": "r²SCAN", "program": "dft", "energy_above_hull_meV_per_atom": 99, "magnetic_order": "antiferromagnetic"}, "notes_on_the_results": {"notes": ["The free electrons' plasma energy is 4.27 eV (4.8 along a, 4.8 along b and 3.0 along c). The plasmon is given for light polarised in the direction in which the crystal conducts best. That polarisation's ε₁ first rises through zero at 1.23 eV, but with an ε₂ of 28 that is too damped to count as a plasmon. The lowest zero that is sharp, or has little loss, is the plasmon at 20.94 eV.", "For light polarised in the direction in which the crystal conducts best, the ε₂ of the transitions between bands is already over 1 at 0.3 eV, the lowest energy that is looked at, so no onset is given. A clear window, in which it stays under 1 just above the plasmon, is looked for only where the plasmon lies under 5 eV.", "At 633 nm, by axis, ε is −0.24 + 27i along a, −0.24 + 27i along b and 9.9 + 23i along c. Depending on the polarisation, the reflectance runs from 51 to 59%, a contrast of 7 points by the unrounded values.", "The absorption of a small sphere of it in water has no strong, clear peak between 0.5 and 5 eV, but rises to 69 μm² per μm³ by 5 eV. The sphere's plasmon needs ε₁ near −3.5 and a small ε₂.", "From 0.52 eV to 1.23 eV, ε₁ is negative for one polarisation and positive for another, and that is the widest of several such stretches. But to count as hyperbolic it has to be larger in size than ε₂ in both, and no such range is 0.05 eV wide. Within that stretch it comes nearest at 0.78 eV, where ε is −21 + 39i along a and 18 + 33i along c.", "The order of its spins splits polarisations that the structure makes alike, so its contrast between polarisations and any hyperbolic range may owe something to that order, and aren't given as values.", "The remaining notes are on the crystal's structure and ground state.", "In its magnetic order, a distortion strains the crystal by up to 1.0%, which is averaged out in the structure that is given."]}, "run_times": {"this_property": ["r²SCAN single point with independent-particle optics (8 atoms, 864 k-points, 64 empty bands, spin-polarised): 9.5 min on 4 vCPUs (AMD EPYC)."]}}